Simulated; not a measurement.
{"formula": "La3MgCo", "space_group": "Pm-3m", "property": "relaxed structure and formation energy", "method": {"name": "r²SCAN", "program": "dft", "known_error": "On alloys and other crystals with few anions or none in our tests, it missed measured formation enthalpies by 0.05 eV per atom and volumes by 1.5% on average. Its competing phases and elements may have used any of our builds. Put on one zero, their energies agreed within 0.13 meV per atom in nine of ten, but about one magnetic run in fifty ended in another state."}, "notes": ["A learned potential took the relaxation's first steps, and DFT finished it. No distortion of lower symmetry was looked for, except any that an order of spins or orbitals brings, so the crystal may be unstable against one.", "The hull is built from a list of measured and predicted phases of these elements, in the same method. Most of those were relaxed by a learned potential and then loosely by DFT, which in a few left the potential's cell as it was.", "In our tests the cohesive energies of 22 transition metals missed by 0.4 eV per atom on average, and a compound carries its elements' errors in proportion.", "The states at the Fermi level are averaged over about 0.1 eV.", "The formation energy is relative to double hcp La, hcp Mg and ferromagnetic fcc Co (lower in r²SCAN than its usual form).", "Our list of phases has no other structure of this formula, so none was compared.", "r²SCAN puts the magnetic metals Cr, Fe and Co too low in energy beside many of their compounds, so one that has been made can seem unstable, most of all where that element is among its competing phases. In our tests, the formation energies of CoSb, Co₂P, Zr₂Co, HfCo₂, FeGe, FeSi and Cr₃Si lay about 0.1 to 0.2 eV per atom above measured ones, but those of Pt's alloys with Cr or Fe (CrPt₃, FePt, FePt₃ and Fe₃Pt) lay about as far below."], "structure": {"cell": {"a": 5.391}, "sites": [["La", "3c", 0, 0.5, 0.5], ["Mg", "1a", 0, 0, 0], ["Co", "1b", 0.5, 0.5, 0.5]], "relaxed_in": "r²SCAN", "before_relaxation": {"source": "a calculated one from the Alexandria database", "space_group": "Pm-3m", "cell": {"a": 5.406}, "sites": [["La", "3c", 0, 0.5, 0.5], ["Mg", "1a", 0, 0, 0], ["Co", "1b", 0.5, 0.5, 0.5]]}}, "values": {"formation_energy_eV_per_atom": -0.031, "energy_above_hull_meV_per_atom": 55, "cohesive_energy_eV_per_atom": 3.68, "band_gap_eV": 0.0, "states_at_fermi_level_per_eV_per_atom": 1.18, "unenhanced_sommerfeld_coefficient_mJ_per_K2_per_mol_of_atoms": 2.79, "density_g_per_cm3": 5.3, "volume_Å3_per_atom": 31.34, "magnetic_order": "none", "dimensions_of_bonding": 3, "is_polar": false, "nearest_neighbours_Å": {"La–Co": 2.7, "La–Mg": 3.81}, "neighbours": {"La": "2 Co at 2.70 Å (180° apart), 8 La at 3.81 Å and 4 Mg at 3.81 Å", "Mg": "12 La at 3.81 Å [cuboctahedron]", "Co": "6 La at 2.70 Å [octahedron]"}, "lowest_mixture_of_other_formulas": [{"formula": "LaMg", "space_group": "Pm-3m", "share_of_atoms": 0.4, "formation_energy_eV_per_atom": -0.125, "structure_is_from": "the Materials Project"}, {"formula": "La4Co", "space_group": "I4_1/amd", "share_of_atoms": 0.333, "formation_energy_eV_per_atom": -0.05, "structure_is_from": "Alexandria"}, {"formula": "LaCo", "space_group": "P6_3/mmc", "share_of_atoms": 0.267, "formation_energy_eV_per_atom": -0.07, "structure_is_from": "our own calculations"}], "energy_above_that_mixture_meV_per_atom": 55}, "notes_on_the_results": {"notes": ["No lower state came from starting with parallel or opposed spins."]}, "run_times": {"relaxation_and_ground_state": ["The learned potential PET-OMat, first guess at the structure, which DFT may not use (5 atoms): 8 s on 4 vCPUs (AMD EPYC).", "r²SCAN single point, 10 runs: from 7 s (5 atoms, 250 k-points, light settings) to 28 s (10 atoms, 5×5×5 k-mesh, spin-polarised, light settings) on 4 vCPUs (AMD EPYC), summing to 2.2 min.", "r²SCAN single point (10 atoms, 250 k-points, spin-polarised, light settings): 19 s on 16 vCPUs (AMD EPYC).", "r²SCAN relaxation (5 atoms, 256 k-points, 4 steps): 10 s on 4 vCPUs (AMD EPYC).", "r²SCAN single point with band energies (5 atoms, 250 k-points, bands at 68 k-points): 10 s on 4 vCPUs (AMD EPYC).", "Together these used 16 vCPU-minutes."]}}